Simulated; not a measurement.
{"step": "cyclo[CCH(O)CH2CH2CCHCH2CH2]* → cyclo[CCH(O)CH2CH2CCHCH2CH]* + H*", "face": "Rh(111)", "about": "Part of a network of reactions for the thermal atomic layer deposition of Rh on itself. The slab was cut from the crystal at rev-vdW-DF2's lattice (a = 3.811 Å), and is 6.6 Å thick, with its lowest 50% of atoms held. In rev-vdW-DF2's tests of this slab with Cl, CO and an adatom, a finer k-mesh than the energies' moved an energy of adsorption by up to 0.01 eV (0.6%), a wider cell (where the site was the same) by 0.04 eV (2.1%), and more held layers by 0.06 eV (3.0%), where the percentages are of those energies' mean size. The clean slab has no moment in rev-vdW-DF2, but r²SCAN+rVV10 has a magnetic state that is 3 meV an atom lower, which isn't used.", "method": "Plane-wave PAW DFT in our DFT code. rev-vdW-DF2 made the structures and vibrations, from starts that learned potentials proposed, and r²SCAN+rVV10, optB88-vdW and RPBE are single points on those structures. optB88-vdW is close kin to rev-vdW-DF2, so their agreement shows little, and RPBE has no dispersion, so it binds large fragments too weakly. A star marks what is adsorbed. Each fragment is alone in its cell on a clean face, where a film that grows is crowded and rough. Energies are electronic, with no zero-point energy unless they say so. The slab is Rh64, with its lowest 32 atoms held, in a cell of 1.01 nm² by 25 Å, with a dipole correction. Its k-mesh is 2×2 shifted for structures and 3×3 shifted for energies, which are extrapolated from a Gaussian smearing of 0.2 eV. Each energy had a search for lower electronic states. rev-vdW-DF2's also tested for a magnet, and the other methods have spin only where it found one. Wavenumbers are with the slab held still, so by the reduced mass the stretch of a bond to one of its atoms is too low, by up to about half where that atom is much the lighter. Reactants and products are each at their lowest found, and apart, from runs that aren't among those timed here. Atoms count as bonded within 1.22 times the sum of their covalent radii plus 0.1 Å, and hollows of different stacking aren't told apart.", "search": "The learned potential PET-MAD began 18 scans and 40 guesses with the bonds half made, and refined the lowest, which it also tried at 24 other places. Another learned potential climbed from 32 copies of the lowest tops. DFT tried 1 of the lowest paths, and a lower one may exist. Moves between sites and conformers are taken to be faster than the step. One calculator jumped between all these structures, which is the likely cause of any warning on its trajectory's energy.", "known_errors": ["Against 15 barriers of small molecules on Ru, Rh, Ir and NiAl, derived from measurements (three are those of functionals that match molecular beams, one of them RPBE), the mean absolute error was 0.41 eV (46% of the mean size) in rev-vdW-DF2, 0.50 (55%) in r²SCAN+rVV10, 0.35 (39%) in optB88-vdW and 0.16 (18%) in RPBE. On average rev-vdW-DF2 put the 7 from the gas 0.56 eV (77%) too low, the 5 splittings on the surface 0.29 eV (31%) too low and the 3 recombinations 0.28 eV (22%) too high. In rev-vdW-DF2, 29 differences between them of over 0.2 eV (0.87 on average) were 58% off, and 86% had the right sign. So rev-vdW-DF2 missed our pass mark (0.2 eV and 25%, with differences under 50% off and 85% right in sign). RPBE met it. Trends between faces are barely tested. No measured case had a halogen, a precursor or a large ligand, or was on Mo or a silicide.", "A random 162 steps were searched again on PET-MAD alone, about three times as hard and from another seed. In rev-vdW-DF2 its top was over 0.1 eV lower (about 14% of a typical barrier) in 24, and that much higher in 11. Only 10 of the lower ones were converged saddles that lead to the products, and those were at most 0.5 eV lower.", "As a test of the program alone, VASP made r²SCAN+rVV10 single points on the same structures for 1099 steps of smaller fragments without spin. Its barriers differed from our DFT code's by a mean 0.004 eV (0.6% of their mean size), and by at most 0.03."], "outcome": "The top is a saddle that was converged on DFT's forces, with a negative curvature along its mode. DFT relaxations from its two sides gave the structures before and after it. Those could stop at 0.05 eV/Å, so either may be a shelf and no true minimum.", "top_above_the_reactants_eV": {"rev-vdW-DF2": 0.27, "r²SCAN+rVV10": 0.28, "optB88-vdW": 0.35, "RPBE": 0.34, "range": "0.08 eV, 26% of their mean size (0.08 eV without RPBE)"}, "reaction_energy_eV": {"rev-vdW-DF2": -0.41, "r²SCAN+rVV10": -0.43, "optB88-vdW": -0.34, "RPBE": -0.32, "range": "0.11 eV, 29% of their mean size (0.09 eV without RPBE)", "signs": "agree"}, "rates": {"about": "By transition-state theory, at kT/h over the highest in free energy of the top and the two sides, with no tunnelling, diffusion or count of equivalent paths. Where two fragments meet, a constant is per site, and is to be multiplied by both coverages. The adsorbate's atoms vibrate harmonically on a rigid slab, with imaginary modes and those under 50 cm⁻¹ raised to that, which understates the entropy of what is loosely bound.", "°C": [200, 300, 400], "forward": {"rev-vdW-DF2_zero_point_change_to_the_top_eV": -0.12, "rev-vdW-DF2_prefactor_over_the_top_at_300_°C_per_s": "8.0e+12", "log10_rate_constant_per_s": {"rev-vdW-DF2": [11.3, 11.6, 11.9], "r²SCAN+rVV10": [11.1, 11.5, 11.8], "optB88-vdW": [10.4, 10.9, 11.3], "RPBE": [10.5, 11.0, 11.3], "range": [0.9, 0.7, 0.6], "range_without_RPBE": [0.9, 0.7, 0.6]}}, "backward": {"rev-vdW-DF2_zero_point_change_to_the_top_eV": 0.01, "rev-vdW-DF2_prefactor_over_the_top_at_300_°C_per_s": "1.0e+13", "log10_rate_constant_per_s": {"rev-vdW-DF2": [5.7, 7.0, 7.9], "r²SCAN+rVV10": [5.3, 6.7, 7.6], "optB88-vdW": [5.5, 6.9, 7.8], "RPBE": [5.8, 7.1, 8.0], "range": [0.5, 0.4, 0.4], "range_without_RPBE": [0.4, 0.3, 0.3]}}}, "in_rev-vdW-DF2": {"apart": {"cyclo[CCH(O)CH2CH2CCHCH2CH2]*": "O to 1 Rh; C to 2 Rh (×2); H to 1 Rh; C to 1 Rh", "H*": "H to 3 Rh", "cyclo[CCH(O)CH2CH2CCHCH2CH]*": "O to 1 Rh; C to 2 Rh (×2); C to 1 Rh (×2)"}, "along_the_path": {"before": {"eV_against_the_top_on_the_structures_mesh": -0.27, "parting_C5–H7_Å": 1.15, "bonded": "O to 1 Rh; C to 2 Rh (×2); H to 1 Rh; C to 1 Rh"}, "top": {"eV_against_the_top_on_the_structures_mesh": 0.0, "parting_C5–H7_Å": 1.53, "bonded": "O to 1 Rh; C to 2 Rh (×2); C to 1 Rh (×2); H to 1 Rh"}, "after": {"eV_against_the_top_on_the_structures_mesh": -0.66, "parting_C5–H7_Å": 2.63, "bonded": "O to 1 Rh; C to 2 Rh (×2); C to 1 Rh (×2); H to 3 Rh"}}, "at_the_top": {"bonds_to_the_slab_Å": {"O1–Rh(s)": [1.96], "C4–Rh(s)": [2.06, 2.06], "C5–Rh(s)": [2.23], "H7–Rh(s)": [1.61], "C11–Rh(s)": [2.11], "C13–Rh(s)": [2.05, 2.07]}, "own_bonds_Å": {"O1–C2": 1.41, "C2–C4": 1.53, "C4–C5": 1.5, "C5–C8": 1.53, "C8–C11": 1.53, "C11–C13": 1.48, "C13–C14": 1.52, "C2–C17": 1.55, "C14–C17": 1.54}, "bader_charge_e": -0.68, "bader_charges_e": {"O1": -0.93, "C2": 0.54, "C4": -0.2, "C5": -0.09, "C8": 0.05, "C11": -0.08, "C13": -0.19, "C14": 0.04, "C17": 0.04}, "work_function_eV": {"clean": 5.43, "with_it": 4.38}, "d_band_centre_of_the_bonded_atoms_when_clean_eV": -1.77, "largest_move_of_a_slab_atom_Å": 0.13, "wavenumbers_cm-1": "843i 111 134 167 193 239 277 303 352 361 400 431 447 462 499 546 569 640 658 701 791 795 831 849 895 904 924 960 983 1004 1031 1073 1090 1102 1116 1142 1169 1184 1211 1238 1250 1265 1296 1306 1387 1398 1433 1920 2759 2799 2864 2895 2907 2915 2950 2954 2995", "structure_Å": "O1 0.00 0.00 2.03; C2 1.05 -0.72 2.64; H3 1.58 -0.01 3.32; C4 2.08 -1.27 1.66; C5 3.26 -2.02 2.20; H6 3.81 -1.38 2.92; H7 4.64 -2.01 1.53; C8 3.04 -3.42 2.78; H9 2.74 -3.32 3.84; H10 4.00 -3.96 2.80; C11 1.99 -4.25 2.04; H12 1.86 -5.23 2.53; C13 0.72 -3.60 1.68; C14 -0.20 -2.99 2.73; H15 -0.51 -3.78 3.44; H16 -1.14 -2.63 2.25; C17 0.42 -1.82 3.52; H18 -0.37 -1.34 4.12; H19 1.18 -2.19 4.23; Rh(s) -0.13 0.03 0.07; Rh(s) 2.58 -0.02 0.10; Rh(s) 1.21 -2.33 0.12; Rh(s) 3.95 -2.33 0.10; Rh(s) 2.60 -4.70 0.07; Rh(s) -0.11 -4.63 0.12"}}, "run_times": ["a search for a fragment's poses with the learned potential PET-MAD (83 atoms): 757 s on 16 vCPUs (Intel Xeon).", "a search for a step's saddles with the learned potential PET-MAD (83 atoms): 350 s on 16 vCPUs (AMD EPYC).", "rev-vdW-DF2 search for a saddle and its ends in our DFT code, with the learned potential PET-MAD choosing the steps (83 atoms): 573 s on 16 vCPUs (Intel Xeon).", "rev-vdW-DF2 relaxation of a slab in our DFT code (64 atoms): 27 s on 16 vCPUs (AMD EPYC).", "rev-vdW-DF2 single point on a slab in our DFT code, with a search for lower electronic states, 3 runs (64 to 83 atoms): 18 to 317 s each on 16 vCPUs (AMD EPYC).", "r²SCAN+rVV10 single point on a slab in our DFT code, with a search for lower electronic states, 2 runs (64 to 83 atoms): 101 to 195 s each on 16 vCPUs (AMD EPYC).", "optB88-vdW single point on a slab in our DFT code, with a search for lower electronic states, 2 runs (64 to 83 atoms): 40 to 95 s each on 16 vCPUs (AMD EPYC, Intel Xeon).", "RPBE single point on a slab in our DFT code, with a search for lower electronic states, 2 runs (64 to 83 atoms): 29 to 45 s each on 16 vCPUs (AMD EPYC).", "searches for saddles and their ends with a learned potential, and not DFT (83 atoms): 23 s on one shared H100.", "rev-vdW-DF2 force constants of an adsorbate by finite differences in our DFT code, 4 runs (83 atoms): 441 to 858 s each on 16 vCPUs (AMD EPYC, Intel Xeon)."]}